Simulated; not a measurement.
{"material": "amorphous Sr₀.₇Ta₀.₃O₁.₄₅ on GaN", "family": "amorphous insulators on GaN and silicon carbide", "design": {"channel": "GaN", "host": "Sr", "guest": "Ta", "share": 0.3, "nitrogen": 0}, "what": "one cell of amorphous Sr₀.₇Ta₀.₃O₁.₄₅", "formula": "Sr28Ta12O58", "method": "Quenched from the melt with the learned potential PET-MAD, which also gave the vibrations, and relaxed with its cell in r²SCAN (our DFT code). The gap with vibrations is from one snapshot, so its difference from the gap at rest is noisy. A gap is at Γ. It passes over one filled level for every 20 anions, and up to as many empty ones that are spread over fewer than ten atoms. Our DFT code is version 0.2.0, and VASP is version 6.6.1, in our patched build r10. PET-MAD gives forces in two ways, as the gradient of its energy and by a quicker direct prediction, which needn't agree with it. This cell was quenched with the gradient, and the glasses in the method's own check against measurements with the direct forces. The optical permittivity is from r²SCAN in VASP.", "check_against_measurements": {"summary": "Barriers for holes were compared with 18 photoemission values from three groups, mostly of simple oxides on GaN. A change of insulator within one group's values was 0.63 eV off, against 1.03 eV for predicting no change, but among the metal oxides alone it was hardly better than predicting no change. Barriers for electrons failed the same check (1.6 eV off, no better than no change), and oxynitrides, the interface's own dipole and the other properties are unchecked.", "properties": {"barrier for holes": {"bar": "missed, with an error in a change of 0.63 eV, where 0.5 was allowed and predicting no change gives 1.03", "least_change_taken_as_resolved": "0.65 eV"}}, "failed": {"barrier for electrons": "an error in a change of 1.63 eV, against a bar of 0.50 and 1.60 for predicting no change"}}, "known_limit": "Against 12 measured cases on GaN and SiC, ten of this method's conduction edges were within about 0.8 eV, as often high as low. MgO's was about 3 eV too low, and that of an oxide of Al and Ti 1.5 eV too high. So a change in the barrier for electrons between insulators was no better than predicting none.", "caveats": ["By our own rule, a cell is partly crystallised if its cations' strongest Bragg peak is over half a perfect crystal's. Glassy ones have 0.15 to 0.4 of it, and some lie between.", "The hybrid's gaps of these glasses can miss those of real films by about 2 eV either way. Silica's is 9.9 eV against a measured 8.9 (Afanas'ev and Stesmans, 2000), and MgO's barriers on GaN are 2.3 eV for holes and 0.1 for electrons, against a measured 1.2 and 2.8 (Supardan and colleagues, 2019)."], "quench_ps": 13.8, "partly_crystallised": false, "density_g_cm3": 5.085, "optical_permittivity_zz": 3.071, "gap_ev": {"r2scan": 3.312, "hse06": 4.283, "dielectric_dependent_pbe0": 5.662, "dielectric_dependent_pbe0_with_vibrations": 5.286}, "cations": {"Sr": {"anions_around": 5.821, "median_bond_angstrom": 2.532}, "Ta": {"anions_around": 4.917, "median_bond_angstrom": 1.902}}, "largest_force_left_ev_angstrom": 0.268, "structure_from_learned_potential": {"lattice_angstrom": [[12.303, 0.0, 0.0], [0.0, 12.303, 0.0], [0.0, 0.0, 12.303]], "sites_fractional": [["O", 0.8891, 0.8889, 0.6547], ["Ta", 0.9463, 0.9323, 0.7853], ["O", 0.5202, 0.5176, 0.7481], ["O", 0.2016, 0.1291, 0.9391], ["Sr", 0.1933, 0.419, 0.0551], ["Ta", 0.0195, 0.8086, 0.426], ["O", 0.417, 0.3282, 0.7325], ["Sr", 0.9461, 0.8694, 0.0931], ["O", 0.82, 0.6592, 0.2468], ["O", 0.1642, 0.6425, 0.8576], ["Sr", 0.2955, 0.0996, 0.1252], ["O", 0.3882, 0.6535, 0.463], ["Ta", 0.4937, 0.0007, 0.958], ["O", 0.0627, 0.95, 0.4639], ["O", 0.6693, 0.4709, 0.6138], ["Sr", 0.3079, 0.5091, 0.7717], ["Sr", 0.2545, 0.8149, 0.2034], ["Sr", 0.9996, 0.1871, 0.9836], ["O", 0.5703, 0.3292, 0.9545], ["Sr", 0.2899, 0.9589, 0.4649], ["O", 0.1358, 0.8259, 0.0308], ["O", 0.1223, 0.4463, 0.2981], ["Ta", 0.6675, 0.2168, 0.9532], ["Sr", 0.9626, 0.5207, 0.1943], ["O", 0.9604, 0.6558, 0.0043], ["O", 0.4695, 0.1306, 0.0351], ["O", 0.852, 0.4366, 0.3334], ["O", 0.171, 0.5179, 0.6355], ["O", 0.7599, 0.4892, 0.1131], ["Ta", 0.109, 0.6806, 0.9919], ["Ta", 0.7795, 0.8083, 0.3135], ["O", 0.9841, 0.4671, 0.7765], ["Sr", 0.3199, 0.2791, 0.5708], ["O", 0.0863, 0.8806, 0.7822], ["O", 0.2323, 0.9919, 0.2721], ["O", 0.991, 0.4737, 0.5385], ["O", 0.967, 0.0577, 0.1201], ["O", 0.7099, 0.563, 0.8603], ["O", 0.8054, 0.2602, 0.9033], ["Ta", 0.6861, 0.5898, 0.1999], ["Sr", 0.8675, 0.4566, 0.9358], ["Sr", 0.1886, 0.587, 0.4552], ["Sr", 0.7926, 0.0578, 0.205], ["O", 0.6197, 0.7405, 0.7572], ["O", 0.8746, 0.8705, 0.9032], ["O", 0.1074, 0.744, 0.3214], ["Ta", 0.498, 0.7555, 0.4373], ["O", 0.8634, 0.1615, 0.352], ["Sr", 0.0135, 0.664, 0.7067], ["Sr", 0.8156, 0.5597, 0.4849], ["O", 0.8695, 0.7529, 0.4437], ["O", 0.157, 0.2317, 0.3943], ["O", 0.7145, 0.0506, 0.6245], ["O", 0.8057, 0.6464, 0.6673], ["O", 0.3262, 0.4069, 0.409], ["O", 0.1722, 0.607, 0.1053], ["O", 0.0045, 0.3787, 0.0516], ["Sr", 0.0558, 0.066, 0.2978], ["Sr", 0.5463, 0.8342, 0.1655], ["O", 0.0806, 0.7306, 0.5394], ["O", 0.9601, 0.0838, 0.7975], ["O", 0.6008, 0.8993, 0.9922], ["Sr", 0.1376, 0.1357, 0.708], ["O", 0.6378, 0.2627, 0.7443], ["O", 0.274, 0.2899, 0.1839], ["Ta", 0.2259, 0.3406, 0.3177], ["O", 0.4182, 0.9988, 0.8269], ["Sr", 0.8176, 0.198, 0.7109], ["Ta", 0.5569, 0.3706, 0.6816], ["O", 0.304, 0.0943, 0.5988], ["Ta", 0.669, 0.602, 0.7195], ["O", 0.1828, 0.3215, 0.7208], ["O", 0.3455, 0.4418, 0.9456], ["O", 0.6035, 0.6553, 0.0889], ["Sr", 0.5288, 0.5118, 0.9576], ["O", 0.6089, 0.4869, 0.2803], ["Sr", 0.2387, 0.9379, 0.8947], ["O", 0.5168, 0.3221, 0.5432], ["Sr", 0.7316, 0.3288, 0.2434], ["O", 0.7528, 0.8618, 0.1703], ["O", 0.631, 0.7229, 0.3098], ["O", 0.3821, 0.9261, 0.0455], ["O", 0.4221, 0.8174, 0.3124], ["O", 0.6093, 0.6735, 0.5176], ["Sr", 0.8479, 0.0248, 0.4905], ["Sr", 0.5318, 0.0807, 0.679], ["Sr", 0.7161, 0.7579, 0.9345], ["Sr", 0.6977, 0.8421, 0.6043], ["O", 0.6173, 0.0909, 0.8797], ["Sr", 0.5124, 0.4947, 0.4478], ["O", 0.7029, 0.1907, 0.098], ["O", 0.4833, 0.8733, 0.5286], ["O", 0.9919, 0.2643, 0.6224], ["Ta", 0.0598, 0.4057, 0.6634], ["Sr", 0.9663, 0.3145, 0.4234], ["O", 0.7106, 0.9143, 0.3959], ["Sr", 0.3716, 0.2541, 0.9034], ["O", 0.9211, 0.8907, 0.3003]]}, "structure_after_r2scan": {"lattice_angstrom": [[11.639, -0.455, 0.439], [-0.455, 12.724, -0.113], [0.439, -0.113, 12.279]], "sites_fractional": [["O", 0.9119, 0.008, 0.6725], ["Ta", 0.9783, 0.9468, 0.7859], ["O", 0.5658, 0.407, 0.7749], ["O", 0.2382, 0.1508, 0.9625], ["Sr", 0.2055, 0.4476, 0.0944], ["Ta", 0.0182, 0.8154, 0.4117], ["O", 0.4773, 0.2301, 0.6802], ["Sr", 0.959, 0.9354, 0.0739], ["O", 0.8113, 0.6528, 0.2662], ["O", 0.1611, 0.6653, 0.8574], ["Sr", 0.3338, 0.1477, 0.1286], ["O", 0.3757, 0.6729, 0.4345], ["Ta", 0.5326, 0.9715, 0.9181], ["O", 0.06, 0.9458, 0.4704], ["O", 0.6618, 0.4849, 0.6012], ["Sr", 0.3108, 0.5511, 0.7933], ["Sr", 0.2622, 0.8359, 0.1753], ["Sr", 0.0334, 0.2059, 0.998], ["O", 0.5069, 0.2665, 0.0194], ["Sr", 0.2938, 0.9467, 0.417], ["O", 0.1256, 0.842, 0.0166], ["O", 0.1151, 0.4674, 0.2913], ["Ta", 0.6412, 0.1931, 0.0229], ["Sr", 0.9316, 0.4947, 0.2104], ["O", 0.9404, 0.6364, 0.9999], ["O", 0.6293, 0.045, 0.0609], ["O", 0.8236, 0.4336, 0.378], ["O", 0.1801, 0.5588, 0.6416], ["O", 0.7242, 0.4833, 0.139], ["Ta", 0.0922, 0.6953, 0.9918], ["Ta", 0.7945, 0.8143, 0.2806], ["O", 0.9872, 0.4693, 0.752], ["Sr", 0.3392, 0.2664, 0.5444], ["O", 0.1324, 0.9624, 0.7445], ["O", 0.2412, 0.0105, 0.2426], ["O", 0.0872, 0.4196, 0.5035], ["O", 0.9662, 0.103, 0.1489], ["O", 0.7081, 0.5443, 0.88], ["O", 0.7721, 0.2481, 0.939], ["Ta", 0.6628, 0.6016, 0.2088], ["Sr", 0.8763, 0.4392, 0.9302], ["Sr", 0.1765, 0.6009, 0.447], ["Sr", 0.7849, 0.1087, 0.2415], ["O", 0.5127, 0.6274, 0.7518], ["O", 0.9345, 0.8094, 0.8297], ["O", 0.1598, 0.7769, 0.3491], ["Ta", 0.4963, 0.7734, 0.4128], ["O", 0.8755, 0.1348, 0.4073], ["Sr", 0.0153, 0.6572, 0.7127], ["Sr", 0.7924, 0.6102, 0.4831], ["O", 0.8409, 0.8034, 0.4335], ["O", 0.1354, 0.2289, 0.4256], ["O", 0.662, 0.9922, 0.6572], ["O", 0.755, 0.6682, 0.6953], ["O", 0.3171, 0.4163, 0.4182], ["O", 0.1712, 0.6398, 0.0975], ["O", 0.0143, 0.3899, 0.0495], ["Sr", 0.0643, 0.0859, 0.3085], ["Sr", 0.5777, 0.8647, 0.1432], ["O", 0.0047, 0.7003, 0.5113], ["O", 0.9534, 0.0362, 0.9045], ["O", 0.6297, 0.8629, 0.9105], ["Sr", 0.1004, 0.1055, 0.5924], ["O", 0.7321, 0.2621, 0.6298], ["O", 0.2439, 0.2994, 0.2215], ["Ta", 0.187, 0.3579, 0.3557], ["O", 0.4363, 0.9363, 0.8046], ["Sr", 0.7682, 0.1294, 0.7602], ["Ta", 0.5989, 0.3306, 0.6368], ["O", 0.3026, 0.0857, 0.5456], ["Ta", 0.6474, 0.5589, 0.7422], ["O", 0.2467, 0.3677, 0.707], ["O", 0.3513, 0.4497, 0.9466], ["O", 0.5949, 0.6523, 0.0889], ["Sr", 0.5443, 0.4651, 0.9964], ["O", 0.5639, 0.5275, 0.3092], ["Sr", 0.2485, 0.971, 0.9005], ["O", 0.5394, 0.339, 0.4965], ["Sr", 0.6524, 0.3616, 0.3132], ["O", 0.7886, 0.8268, 0.125], ["O", 0.6286, 0.7467, 0.2917], ["O", 0.4131, 0.9473, 0.0298], ["O", 0.4326, 0.8451, 0.292], ["O", 0.5961, 0.7008, 0.5021], ["Sr", 0.798, 0.9846, 0.5067], ["Sr", 0.4705, 0.04, 0.6394], ["Sr", 0.7656, 0.7243, 0.9443], ["Sr", 0.593, 0.8097, 0.6791], ["O", 0.5834, 0.1122, 0.8757], ["Sr", 0.4774, 0.5288, 0.4937], ["O", 0.674, 0.235, 0.1656], ["O", 0.4676, 0.8795, 0.5162], ["O", 0.0253, 0.271, 0.6581], ["Ta", 0.1035, 0.4103, 0.6577], ["Sr", 0.9032, 0.303, 0.4929], ["O", 0.7226, 0.9384, 0.3155], ["Sr", 0.3718, 0.2809, 0.8578], ["O", 0.9659, 0.8572, 0.2653]]}, "run_times": ["r²SCAN and HSE06 on the channel's crystal in our DFT code (4 atoms): 11 s on 16 vCPUs (Intel Xeon).", "melt and quench of the insulator on the channel with PET-MAD, 10 runs (275 atoms): 789 to 1,311 s each on 16 vCPUs (AMD EPYC, Intel Xeon).", "r²SCAN relaxation of the stack in our DFT code, 10 runs (365 atoms): 543 to 1,042 s each on 16 vCPUs (AMD EPYC, Intel Xeon).", "melt, quench and vibrations of the glass with PET-MAD, on its energy's gradient, 6 runs (98 atoms): 3,534 to 4,335 s each on 4 vCPUs (AMD EPYC).", "r²SCAN relaxation of the glass in our DFT code, 6 runs (98 atoms): 167 to 680 s each on 16 vCPUs (AMD EPYC, Intel Xeon).", "levels of the glass in our DFT code, once with HSE06 and twice with dielectric-dependent PBE0, 6 runs (98 atoms): 244 to 794 s each on 16 vCPUs (AMD EPYC, Intel Xeon)."]}